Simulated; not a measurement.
{"formula": "RbLaGe2Cl8", "space_group": "P-1", "property": "refractive index and optical absorption", "method": {"name": "r²SCAN+rVV10 by independent particles, moved to HSE06's gap, without excitons, local fields, phonons or spin–orbit coupling", "program": "dft", "known_error": "In our tests on 54 crystals with direct gaps over 1.2 eV, it missed the refractive index measured below the gap by 3% on average, while Abbe numbers were about a quarter too high, and absorption near the edge was often only half the measured."}, "notes": ["r²SCAN+rVV10 misplaces the f levels of La, so the transitions from or to them are unreliable.", "The onsets rest on HSE06's gap, which is too narrow in such halides, and leave out excitons, which lower a real edge and so take back part of that error. In our tests on five, that gap lay from 1.5 eV under the measured edge of absorption to 0.3 above it.", "Coordinates of k are in the reciprocal axes of the conventional cell.", "The remaining notes are on the crystal's structure and ground state.", "The gap of a halide in r²SCAN+rVV10 is typically 25 to 35% too narrow, by our tests."], "structure": {"cell": {"a": 6.025, "b": 6.723, "c": 9.271, "alpha": 82.82, "beta": 85.78, "gamma": 88.31}, "sites": [["Rb", "1a", 0, 0, 0], ["La", "1b", 0, 0, 0.5], ["Ge", "2i", 0.4884, 0.4857, 0.2528], ["Cl", "2i", 0.2455, 0.8324, 0.2821], ["Cl", "2i", 0.2629, 0.3522, 0.4674], ["Cl", "2i", 0.2793, 0.8542, 0.7189], ["Cl", "2i", 0.251, 0.3933, 0.093]], "relaxed_in": "r²SCAN+rVV10", "starting_structure": "a calculated one from the Alexandria database"}, "values": {"refractive_index_at_long_wavelengths": 1.84, "electronic_permittivity": 3.38, "refractive_index_at_589_nm": 1.89, "refractive_index_at_589_nm_by_polarisation": {"at 37° from a": 1.82, "nearly perpendicular to the ab plane": 1.89, "at 38° from b": 1.95}, "birefringence_at_long_wavelengths": 0.108, "birefringence_at_589_nm": 0.131, "abbe_number": 23, "onset_of_direct_absorption_at_1_per_μm_eV": 4.59, "onset_above_band_gap_eV": 0.13, "onset_of_direct_absorption_at_10_per_μm_eV": 4.69, "direct_absorption_at_589_nm_per_μm": 0, "efficiency_of_an_ideal_solar_cell_0.5_μm_thick_by_direct_absorption_percent": 0.0}, "ground_state": {"method": "r²SCAN+rVV10", "program": "dft", "energy_above_hull_meV_per_atom": 102, "magnetic_order": "none"}, "notes_on_the_results": {"notes": ["Every transition is moved up by 0.66 eV, which makes the least direct gap 4.58 eV, as in HSE06. The band gap in HSE06 is 4.46 eV, and without phonons nothing is absorbed between the two.", "The transition across r²SCAN+rVV10's least direct gap, at the zone-boundary point k = (0, 0.5, 0), is weak: its Kane energy 2|p|²/m is 0.99 eV, as a mean over polarisations. The first transition at that point whose mean Kane energy is 1 eV or more lies 0.37 eV higher.", "Some polarisation reaches 1 per μm at 4.58 eV, and at 4.73 eV all of them do, a spread of 0.15 eV. The first polarisation lies at 34° from b and the last at 37° from c, 89° apart.", "Up to 12 eV, the mean ε₂, smoothed by 0.1 eV, has peaks of 3.3 at 4.9 eV, 4.2 at 6.7 eV, 3.5 at 8.1 eV and 3.0 at 9.8 eV."]}, "run_times": {"this_property": ["HSE06 single point with band energies (12 atoms, 18 k-points, bands at 7 k-points): 22 s on 16 vCPUs (Intel Xeon).", "r²SCAN+rVV10 single point with independent-particle optics (12 atoms, 60 k-points, 129 bands, k·p interpolation between the k-points): 30 s on 16 vCPUs (Intel Xeon).", "r²SCAN+rVV10 single point with independent-particle optics (12 atoms, 60 k-points, 1 k-point for the optics, 44 empty bands): 25 s on 16 vCPUs (Intel Xeon).", "Together these used 21 vCPU-minutes."]}}